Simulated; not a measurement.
{"formula": "Cs2ZnSn3Se8", "space_group": "P2_12_12_1", "property": "Mössbauer parameters", "of": {"nucleus": "119Sn"}, "method": {"name": "r²SCAN+rVV10", "program": "dft", "known_error": "In our tests its isomer shifts missed 27 measured ones by 0.12 mm/s on average, and its splittings were typically a quarter off, and too large for tin(II)."}, "notes": ["The parameters are for atoms at rest. Velocities are for the γ ray of 23.87 keV. The splitting has the sign of eQVzz, for the excited level's tabulated quadrupole moment Q of −132 mb (Stone, IAEA, INDC(NDS)-0833, 2021). A site's number counts its element's sites in the structure's order.", "The isomer shift is against CaSnO₃ or SnO₂, from the density at the nucleus by a straight line that is fitted to the measured shifts of 27 sites. How well it ranks similar crystals hasn't been tested.", "Spin–orbit coupling is left out, which can move the gradients at and beside Sn. In our tests it moved some heavy elements' by next to nothing, and Bi's in Bi₂Se₃ by over half.", "Where the asymmetry is near 1, the signs and Vzz's axis say little.", "The remaining notes are on the crystal's structure and ground state.", "The gap in r²SCAN+rVV10 is typically 20 to 30% too narrow, by our tests."], "values": {"sites": {"Sn1": {"isomer_shift_mm_per_s": 1.57, "quadrupole_splitting_mm_per_s": 0.7, "Vzz_1e21_V_per_m2": -7.62, "asymmetry": 0.82, "Vzz_axis": "at 32° to its shortest bond (to Se)"}, "Sn2": {"isomer_shift_mm_per_s": 1.6, "quadrupole_splitting_mm_per_s": 0.71, "Vzz_1e21_V_per_m2": -8.14, "asymmetry": 0.57, "Vzz_axis": "towards a neighbouring Se"}, "Sn3": {"isomer_shift_mm_per_s": 1.6, "quadrupole_splitting_mm_per_s": 0.92, "Vzz_1e21_V_per_m2": -9.88, "asymmetry": 0.91, "Vzz_axis": "towards a neighbouring Se"}}, "mean_isomer_shift_mm_per_s": 1.59}, "structure": {"cell": {"a": 7.833, "b": 12.569, "c": 18.417}, "sites": [["Cs", "4a", 0.2215, 0.1821, 0.1565], ["Cs", "4a", 0.2492, 0.1228, 0.5523], ["Zn", "4a", 0.0129, 1.0004, 0.3454], ["Sn", "4a", 0.002, 0.4875, 0.651], ["Sn", "4a", 0.224, 0.429, 0.9853], ["Sn", "4a", 0.2419, 0.4444, 0.3201], ["Se", "4a", 0.0085, 0.121, 0.9564], ["Se", "4a", 0.012, 0.1213, 0.7421], ["Se", "4a", 0.0341, 0.8904, 0.2342], ["Se", "4a", 0.0405, 0.8777, 0.4496], ["Se", "4a", 0.232, 0.622, 0.1564], ["Se", "4a", 0.2292, 0.3577, 0.8545], ["Se", "4a", 0.2397, 0.6273, 0.9516], ["Se", "4a", 0.2469, 0.1319, 0.3507]], "relaxed_in": "r²SCAN+rVV10", "starting_structure": "a measured one from the Crystallography Open Database"}, "ground_state": {"method": "r²SCAN+rVV10", "program": "dft", "energy_above_hull_meV_per_atom": 0, "magnetic_order": "none"}, "notes_on_the_results": {"notes": ["By Löwdin's projections, Sn1's valence shell holds 1.25 s and 2.07 p electrons, of which the p orbital along the axis of Vzz holds 0.71 electrons, and the two across it 0.68 each on average; Sn2's valence shell holds 1.25 s and 2.07 p electrons, of which the p orbital along the axis of Vzz holds 0.71 electrons, and the two across it 0.68 each on average; Sn3's valence shell holds 1.25 s and 2.06 p electrons, of which the p orbital along the axis of Vzz holds 0.72 electrons, and the two across it 0.67 each on average. These counts move charge from anions to cations, so they compare only between sites with like neighbours, and to about 0.03 electron. In our tests an imbalance of under 0.2 electron followed the gradient poorly. In a few test crystals an s electron was worth about +3.6 mm/s of shift, and a p electron −0.4."]}, "run_times": {"this_property": ["r²SCAN+rVV10 single point with electric field gradients (56 atoms, 24 k-points): 3.2 min on 16 vCPUs (Intel Xeon).", "r²SCAN+rVV10 single point (56 atoms, 24 k-points): 6.0 min on 16 vCPUs (Intel Xeon).", "Together these used 2.5 vCPU-hours."]}}